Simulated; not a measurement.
{"formula": "ScHfNi2Sb2", "space_group": "I-42d", "property": "Mössbauer parameters", "of": {"nucleus": "121Sb"}, "method": {"name": "r²SCAN", "program": "dft", "known_error": "In our tests its isomer shifts missed 16 measured ones by 0.5 mm/s on average, and its quadrupole couplings missed 83 measured ones of various elements, three of them Sb's, by 10% in the median."}, "notes": ["The parameters are for atoms at rest. Velocities are for the γ ray of 37.13 keV. The coupling is eQVzz, for the ground level's tabulated quadrupole moment Q of −543 mb (Stone, IAEA, INDC(NDS)-0833, 2021).", "The isomer shift is against InSb, from the density at the nucleus by a straight line that is fitted to the measured shifts of 16 sites. In our tests that line put InSb itself at +0.47 mm/s, and not at zero. How well it ranks similar crystals hasn't been tested.", "Spin–orbit coupling is left out, which can move the gradients at and beside Hf and Sb. In our tests it moved some heavy elements' by next to nothing, and Bi's in Bi₂Se₃ by over half."], "structure": {"cell": {"a": 6.073, "c": 12.15}, "sites": [["Sc", "4a", 0, 0, 0], ["Hf", "4b", 0, 0, 0.5], ["Ni", "8d", 0.2581, 0.25, 0.125], ["Sb", "8c", 0, 0, 0.2479]], "relaxed_in": "r²SCAN", "starting_structure": "a guess, made by putting other elements into another crystal's structure, and relaxing or resizing it with learned potentials"}, "values": {"sites": {"Sb": {"isomer_shift_mm_per_s": 2.75, "quadrupole_coupling_mm_per_s": 0.59, "Vzz_1e21_V_per_m2": -1.35, "asymmetry": 0.66, "Vzz_axis": "at right angles to c"}}}, "ground_state": {"method": "r²SCAN", "program": "dft", "energy_above_hull_meV_per_atom": 14, "magnetic_order": "none"}, "notes_on_the_results": {"notes": ["By Löwdin's projections, Sb's valence shell holds 1.51 s and 3.88 p electrons, of which the p orbital along the axis of Vzz holds 1.31 electrons, and the two across it 1.28 each on average. These counts move charge from anions to cations, so they compare only between sites with like neighbours, and to about 0.03 electron. In our tests an imbalance of under 0.2 electron followed the gradient poorly. In a few test crystals an s electron was worth about −19 mm/s of shift, and a p electron +1."]}, "run_times": {"this_property": ["r²SCAN single point with electric field gradients (12 atoms, 864 k-points): 20 s on 16 vCPUs (AMD EPYC).", "r²SCAN single point with electric field gradients (12 atoms, 392 k-points): 44 s on 4 vCPUs (AMD EPYC).", "r²SCAN single point (12 atoms, 392 k-points): 63 s on 4 vCPUs (AMD EPYC).", "Together these used 12 vCPU-minutes."]}}